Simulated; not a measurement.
{"formula": "Mg3Ta6O11", "space_group": "P-3m1", "property": "surface energy and band edges", "of": {"face": "(0 1 -1 1)", "terminations": ["Mg, with Ta at 0.93 Å beneath it as cut", "Ta4O5, with Mg at 1.03 Å beneath it as cut"]}, "method": {"name": "r²SCAN on a slab, with HSE06 for the band edges that are marked so", "program": "dft", "known_error": "In our tests on ten faces, ionisation energies were on average 0.4 eV off in HSE06 and 0.8 in r²SCAN, and up to 1.1 and 1.7 too low (MgO), and seven faces' affinities 0.3 and 0.4 eV off on average, and up to 0.9 and 1.2; the surface energy is untested."}, "notes": ["Those differ slightly, which adds to the error of any difference between the runs, and can by itself fail a check.", "The band edges given are the crystal's own.", "The surface stress is rough: in our test on one face of a metal, it went from 0.8 to 1.9 N/m with the mesh and the thickness.", "The cut breaks 9.1 Ta–O (2.08 to 2.22 Å), 7.3 Ta–Ta (2.78 Å) and 5.4 Mg–O (1.98 to 2.08 Å) bonds per nm², for the two new faces together.", "The slab's two sides differ, so its energy and stress are their means, and any pair of numbers is in the order of the terminations.", "The slab is bare and stoichiometric. A learned potential (PET-OMat) chose its cut and starting positions, from which r²SCAN relaxed it, with its middle held. A reconstruction may have been missed.", "The remaining notes are on the crystal's structure and ground state.", "With spin–orbit coupling a gap in r²SCAN is usually too narrow, so it needn't be nearer the real one than the gap without."], "caution": "Some of these results are doubtful; see the notes after them.", "structure": {"cell": {"a": 6.043, "c": 7.466}, "sites": [["Mg", "1a", 0, 0, 0], ["Mg", "2d", "1/3", "2/3", 0.0744], ["Ta", "6i", 0.1532, 0.8468, 0.6519], ["O", "2d", "1/3", "2/3", 0.8091], ["O", "3f", 0.5, 0, 0.5], ["O", "6i", 0.1563, 0.8437, 0.1725]], "relaxed_in": "r²SCAN", "starting_structure": "a guess, made by putting other elements into another crystal's structure, and relaxing or resizing it with learned potentials", "slab": {"atoms": 100, "thickness_A": 21.4, "surface_cell": {"a": 6.04, "b": 9.61, "gamma": 108.3}}}, "values": {"mean_surface_energy_J_per_m2": 1.82, "ionisation_energy_eV": [2.2, 3.44], "electron_affinity_eV": [1.53, 2.77], "ionisation_energy_hse06_eV": [2.64, 3.93], "electron_affinity_hse06_eV": [1.29, 2.58], "work_function_eV": [1.6, 2.84], "mean_tensile_surface_stress_averaged_over_directions_N_per_m": 0.7, "outer_atoms_move_out_from_slab_middle_A": [{"Mg": -1.0}, {"O": {"least": -0.17, "greatest": 0.84}, "Ta": {"least": -0.12, "greatest": 0.0}}]}, "ground_state": {"method": "r²SCAN", "program": "dft", "energy_above_hull_meV_per_atom": 6, "magnetic_order": "none"}, "notes_on_the_results": {"notes": ["Relaxing forms new Mg–O bonds of 2.11 Å in place of severed ones.", "It moves Mg atoms by up to 1.7 Å, so the values are of a face that has rearranged, and may no longer end as it was cut.", "The slab has no gap, because its faces have states of their own or charge passes between them. Moments or a larger reconstruction could open a gap and lower the energy.", "HSE06 was run on a mesh that is coarse for a slab with no gap, so its band edges are less sure.", "The values leave out spin–orbit coupling, which takes the crystal's gap from 0.67 to 0.51 eV, and can move both band edges.", "Another cut of this face gives 1.86 J/m², as the mean of its two sides.", "The remaining notes are on the crystal's structure and ground state.", "At its size, the gap in r²SCAN is typically 20 to 40% too narrow, by our tests, and can be under half the real one."]}, "run_times": {"this_property": ["The learned potential PET-OMat, first guess at the structure, which DFT may not use (20 atoms): 11 s on 4 vCPUs (AMD EPYC).", "The learned potential PET-OMat, screening and relaxations of candidate slabs, 3 runs (at most 128 atoms): from 2.1 min (1 face) to 11 min (13 faces) on 16 vCPUs (AMD EPYC), summing to 16 min.", "r²SCAN single point, 24 runs: from 15 s (20 atoms, 9×9×9 k-mesh) to 24 min (200 atoms, 30 k-points, cell with vacuum) on 16 vCPUs (AMD EPYC), summing to 1.7 h.", "r²SCAN single point, 5 runs: from 18 s (20 atoms, 5×5×5 k-mesh) to 75 s (40 atoms, 9 k-points, cell with vacuum) on 4 vCPUs (AMD EPYC), summing to 3.8 min.", "r²SCAN relaxation in a fixed cell, 11 runs (cell with vacuum): from 25 s (40 atoms, 16 k-points, 6 steps) to 23 min (200 atoms, 12 k-points, 8 steps) on 16 vCPUs (AMD EPYC), summing to 51 min.", "HSE06 single point with band energies (20 atoms, 100 k-points, bands at 2 k-points): 60 s on 16 vCPUs (AMD EPYC).", "r²SCAN single point with band energies (20 atoms, 100 k-points, bands at 1 k-point): 15 s on 4 vCPUs (AMD EPYC).", "r²SCAN single point with band energies (60 atoms, 20 k-points, bands at 16 k-points, cell with vacuum): 73 s on 16 vCPUs (AMD EPYC).", "HSE06 single point, 3 runs (cell with vacuum): from 6.7 min (40 atoms, 16 k-points) to 7.0 h (60 atoms, 16 k-points) on 16 vCPUs (AMD EPYC), summing to 7.3 h.", "HSE06 single point, 2 runs (cell with vacuum): 67 min (80 atoms, 8 k-points) and 2.8 h (120 atoms, 6 k-points) on 32 vCPUs.", "r²SCAN relaxation in a fixed cell, 3 runs (cell with vacuum): from 9.8 min (60 atoms, 36 k-points, 5 steps) to 49 min (100 atoms, 36 k-points, 7 steps) on 16 vCPUs (AMD EPYC), summing to 73 min.", "r²SCAN single point, 3 runs (cell with vacuum): from 70 s (60 atoms, 16 k-points) to 18 min (100 atoms, 81 k-points) on 16 vCPUs (AMD EPYC), summing to 24 min.", "Together these used 313 vCPU-hours.", "These runs were for 6 cuts of its faces together."]}}